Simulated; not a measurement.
{"formula": "Fe3Sn", "space_group": "Pmmn", "property": "magnetic ground state among collinear orders", "method": {"name": "r²SCAN", "program": "dft", "known_error": "On metals of V to Ni other than oxides and halides in our tests, it told rightly whether a magnet has a net moment or is an antiferromagnet in 82 of 96, made strong magnets' net moments 14% too large on average, and gave moments to 13 of 22 that have no magnetic order. Its competing phases and elements may have used any of our builds. Put on one zero, their energies agreed within 0.13 meV per atom in nine of ten, but about one magnetic run in fifty ended in another state."}, "notes": ["The moments are spins alone, and a site's is that within a sphere whose radius is about 0.4 of its atom's shortest bond.", "A label such as Fe1 counts that element's sites, in the structure's order.", "The values with spin–orbit coupling rest on a further run, with no atom moved and the spins started along c. All the others leave it out.", "Moments that are too large can reverse the polarisation's sign, as they do in iron.", "r²SCAN puts the magnetic metals Cr, Fe and Co too low in energy beside many of their compounds, so one that has been made can seem unstable, most of all where that element is among its competing phases. r²SCAN puts grey tin, the reference for Sn, about 0.1 eV per atom too far below white tin, the metal (against the real difference in Mehl et al., arXiv:2010.07168). So a metal's formation energy can be about 0.1 eV too high for each Sn atom, as our fit to measured intermetallics also finds, with a wide scatter. That changes its energy above the hull only where elemental Sn is a competing phase.", "In our tests r²SCAN made most magnetic metals' net moments too large, a few by over half. A weak moment can be several times too large, and even a large one may not be real."], "caution": "Some of these results are doubtful; see the notes after them.", "structure": {"origin_choice": 2, "cell": {"a": 4.39, "b": 5.369, "c": 4.805}, "sites": [["Fe", "2a", 0.25, 0.25, 0.2191], ["Fe", "4e", 0.25, 0.5027, 0.6463], ["Sn", "2b", 0.25, 0.75, 0.1428]], "relaxed_in": "r²SCAN", "starting_structure": "a calculated one from the Open Quantum Materials Database"}, "values": {"magnetic_order": "ferromagnetic", "kind_of_order_is_decided_in_this_method": true, "net_moment_μB_per_formula_unit": 8.05, "magnetisation_T": 1.66, "site_moments_μB": {"Fe1": 2.71, "Fe2": 2.84, "Sn": -0.08}, "spin_polarisation_at_fermi_level_percent": -32, "with_spin_orbit": {"sizes_of_spin_moments_μB": {"Fe": {"from": 2.7, "to": 2.83}}, "net_spin_moment_μB_per_formula_unit": 8.01}, "without_it_on_the_same_k_points": {"sizes_of_spin_moments_μB": {"Fe": {"from": 2.7, "to": 2.83}}, "net_spin_moment_μB_per_formula_unit": 8.02}, "list_of_orders_from_another_structure_or_filling": [{"order": "parallel spins", "energy_meV_per_magnetic_atom": 0}, {"order": "spins opposed in 1/4 of the Fe1–Fe2 pairs at 2.61 Å and 1/3 of the Fe2–Fe2 pairs at 3.01 Å", "energy_meV_per_magnetic_atom": 69}, {"order": "spins opposed in 1/4 of the Fe1–Fe2 pairs at 2.61 Å and half of the Fe2–Fe2 pairs at 3.01 Å", "energy_meV_per_magnetic_atom": 116}, {"order": "spins opposed in all of the Fe1–Fe2 pairs at 2.61 Å and none of the Fe2–Fe2 pairs at 3.01 Å", "energy_meV_per_magnetic_atom": 444}]}, "measured": ["Measured on Fe3Sn (P63/mmc): net moment 1.7 μB/atom (at 2 K, by SQUID magnetometry, on a single crystal).", "Measured on Fe3Sn (P63/mmc): saturation magnetisation 1.48 T (300 K).", "Measured on Fe3Sn (P63/mmc): saturation moment per atom 1.7 μB (single crystal, 2 K, SQUID magnetometry)."], "ground_state": {"method": "r²SCAN", "program": "dft", "energy_above_hull_meV_per_atom": 115}, "notes_on_the_results": {"notes": ["By their coarse meshes of k-points, the list's energies can be several meV off.", "The runs in the list of orders had another structure, spin state or filling of the orbitals than the ground state, so their energies don't measure the coupling of its spins.", "The polarisation is averaged over about 0.1 eV, and is negative since it favours the minority spin.", "The crystal's relaxation began in space group Fm-3m with 4 atoms in the primitive cell, and didn't keep that symmetry.", "Another structure of this formula, a measured one (COD 1538363) in space group P6_3/mmc, lies 51 meV per atom below the crystal.", "This is the lowest state found from nine collinear starts. The list's distances and energies, per Fe, are from rougher runs with fewer k-points, on the structure to which parallel spins first relaxed. With the two compared states relaxed and with the full k-points, the best other state lies 20 meV per Fe higher. The best other state turns over less often than the simplest orders do, as with two layers up and two down, or unevenly, as with one spin in four. Against parallel spins, the lowest of the simplest lies at +116 meV per Fe in the rougher runs. The list leaves out further states, from +173 up.", "Parallel spins gain 33 meV per Fe by a distortion that changes the crystal's symmetry, to which an opposed order led, and the comparison allows for that."]}}